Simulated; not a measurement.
{"subject": "A step of wet etching: the Si–N bond of SiF₃–N(SiH₃)₂, attacked in water by water, helped by H₂PO₄⁻, with 3 further water molecules", "context": "The cluster is a free molecule that stands for one site of silicon nitride, with no lattice to hold it. The etchant is met in phosphate buffers. Clusters and etchants are crossed systematically, so this needn't be a workable etch, and one step's rate isn't a film's etch rate.", "cluster_smiles": "F[Si:1](F)(F)[N:2]([SiH3])[SiH3]", "etchant_smiles": "[OH2:3].[O-]P(O)(O)=O", "numbered_atoms": "1 is the centre, 2 leaves it, and 3 or an atom like it attacks. Protons on N, O, S and halogens are free to move, so the names are of the starting forms.", "total_charge": -1, "method": {"search": "A learned potential (OrbMol-v2), with a correction for the solvent that we fitted to DFT, searched at random for the complexes, intermediates and saddles, with protons passing directly or by way of the other molecules. It kept only paths on which the named etchant breaks the named bond, though a water may bind the centre too, and which leave the cluster's other bonds whole. So an attack by another of the molecules, on another bond or on a capping group may be faster. Most of that search ran on a quicker network that we taught to copy the potential, which then refined the lowest. All structures are closed shells, so no path by way of radicals, or of the solid's own electrons and holes, was searched.", "structures_and_vibrations": "B3LYP-D4 in PySCF, in a C-PCM continuum of water with SMD's radii (but at least 2 Å for metals), then converged the lowest candidates, followed each saddle downhill to both its ends by relaxations in short steps, and gave the vibrations, by differences of its forces. Its basis is def2-SVP on H to F, and def2-TZVP on heavier atoms without the main groups' f functions, with diffuse functions on N, chalcogens and halogens. Every structure, vibration and energy here is from DFT or beyond. ", "energies": "Final energies are single points by PySCF, in the def2-TZVPD basis with density fitting, in SMD's continuum of water at 25 °C, with SMD18's radii for Br and I and at least 2 Å for each metal. Elements past Kr have def2's scalar-relativistic core potentials, and there is no other relativity, no spin–orbit coupling and no counterpoise correction. The second continuum is C-PCM, with 1.2 times the van der Waals radii (1.32 Å for H, and at least 2.4 Å for metals) and no surface tensions. The values in a vacuum are on the same structures. There most ions with two or more negative charges don't bind their last electrons, which only the basis holds in. CCSD(T) is a composite estimate of its basis limit in a vacuum, with ωB97M-V's solvation energy added: Hartree–Fock in quadruple zeta, MP2's correlation extrapolated from triple and quadruple zeta (both by PySCF), and Psi4's DLPNO-CCSD(T) less its local MP2 in triple zeta, with its normal cut-offs, but for a tight one on pairs and looser ones on triples. The bases are jun-cc-pV(n+d)Z for H, B to F and Al to Cl, cc-pwCVnZ for the d block, and aug-cc-pwCVnZ less its highest diffuse shell for the heavier p block, with core potentials from Cu on. The d block's outer cores and the heavier p block's d shells are correlated, and other cores are frozen. On 14 small reactions of ours, the local approximation was 0.014 eV (0.6% of their mean size) from canonical CCSD(T) on average, and at most 0.04 eV (3%), and bound every complex a little too weakly.", "charges_and_bond_orders": "Charges, Wiberg's bond orders (both in intrinsic atomic orbitals) and frontier levels are ωB97M-V's in SMD. Atoms are numbered by their lines in that point's own structure, and angles are in degrees.", "free_energies": "A free energy adds to each method's energy the zero-point and thermal terms of a rigid rotor and harmonic oscillator, with Grimme's free-rotor entropy for soft modes, at 1 mol/L. Each state is the lowest arrangement that was found for it, with no symmetry number or entropy of conformers, so values are for one bond. Changes of conformer and of hydrogen bonds, the moves of protons away from an intermediate's centre or within the reactants' and products' complexes, and a metal's uptake of water are all taken to be fast.", "barriers_and_rates": "The barrier is the largest rise in free energy along the path, from the separate reactants, their complex, or any intermediate that is reached before that rise's top. B3LYP-D4, with estimated thermal terms, judges which minima off the path are so reached. But where such a minimum seemed deep enough to raise the barrier, and its way in lay within about 30 kJ/mol of that top, ωB97M-V at 25 °C settles it for all methods. Every method's barrier is along the path that is lowest by ωB97M-V, which needn't be its own lowest. Rates are Eyring's, with no tunnelling or recrossing. The continuum is that of pure water at 25 °C at every temperature, which is a rough stand-in for a hot or concentrated bath, and its own entropy is counted in the energy. Bringing molecules together costs a gas's entropy here, so a barrier from the separate reactants probably grows too fast with temperature, by roughly 15 kJ/mol in 100 K, and these rates give no reliable activation energy. One sort of minimum off the path doesn't count towards the barrier: one with another of the molecules on its centre, if breaking the named bond from there was found to be clearly easier than returning to the path."}, "known_errors": "These calculations missed their check against measurements, in every method. On 31 measured rates of molecules in water, ωB97M-V's barriers are 13 kJ/mol (17%) off on average, which is over a hundredfold in rate. It orders 49 of 53 clearly different pairs of molecules' rates rightly, but its differences are about as far off as the measured ones are large. Against 19 etch rates of Si, Ge and their compounds, each taken as one site's barrier, it's 27 kJ/mol (30%) off, and orders only 16 of 21 clear pairs rightly, so it doesn't predict selectivities. Its 22 activation energies are 30 kJ/mol (51%) too low on average. No molecule tested an oxidation, fluoride's attack on Si, or any bond of Si or Ge but Si–O, and nothing tested HfO₂, ZrO₂, a low-k film or any III–V compound but AlN. For Si–N bonds, ωB97M-V's barriers are 38 kJ/mol (40%) too low on average against six etch rates of silicon nitride, and they wrongly make it faster than silica in dilute HF. Water's own path also runs in such a bath, so a barrier above water's doesn't mean that this etchant slows the step. In our own tests, three new searches in place of the one, with an earlier and less thorough way of following them up, moved 102 barriers by 4 kJ/mol (6%) on average, 13 of them by over 10, and by at most 26. Converging and vibrating the structures again in a triple-zeta basis on every atom moved 21 smaller cases' barriers by 1.2 kJ/mol (1.4%) on average, and by at most 4. The forces leave out the grid's response. Adding it, on a finer grid, moved 34 structures' free energies by 0.3 kJ/mol on average (0.4% of a typical barrier), and by at most 3.", "separate_reactants": {"about": "The zero of every level is the cluster alone at 1 mol/L, and the etchant together with its waters at 1 mol/L, each in the continuum.", "cluster": {"centre": "Si2", "centre's_charge": 2.08, "centre's_neighbours": [{"atoms": "Si2–N5", "group": "N(Si)(Si), which leaves", "length_ang": 1.675, "bond_order": 0.83, "charge": -1.36, "hydrogen_bonds_accepted": 0}, {"atoms": "Si2–F1", "group": "F", "length_ang": 1.591, "bond_order": 0.66, "charge": -0.56, "hydrogen_bonds_accepted": 0, "angle_from_the_leaving_atom": 114}, {"atoms": "Si2–F3", "group": "F", "length_ang": 1.592, "bond_order": 0.65, "charge": -0.56, "hydrogen_bonds_accepted": 0, "angle_from_the_leaving_atom": 110}, {"atoms": "Si2–F4", "group": "F", "length_ang": 1.592, "bond_order": 0.66, "charge": -0.56, "hydrogen_bonds_accepted": 0, "angle_from_the_leaving_atom": 114}], "highest_filled_eV": -10.519, "lowest_empty_eV": 0.73}, "etchant_with_its_waters": {"molecules": "H₂PO₄⁻ + 4 H₂O", "highest_filled_eV": -10.223}}, "mechanism": "associative: the centre takes a new group, and the bond breaks afterwards", "lowest_path_found": [{"point": "the reactants' complex", "molecules": "Si₃H₆NF₃ + H₂PO₄⁻ + 4 H₂O", "free_energy_at_25_C_kJ_per_mol": {"ωB97M-V": 27.3, "PBE0-D3(BJ)": 32.8, "r²SCAN-D4": 28.0, "LC-ωPBE-D3(BJ)": 29.5, "ωB97M-V in C-PCM": 32.1}, "energy_without_thermal_terms_by_ωB97M-V_kJ_per_mol": -30.4, "centre": "Si2", "centre's_charge": 2.04, "centre's_neighbours": [{"atoms": "Si2–N5", "group": "N(Si)(Si), which leaves", "length_ang": 1.682, "bond_order": 0.82, "charge": -1.35, "hydrogen_bonds_accepted": 0}, {"atoms": "Si2–F1", "group": "F", "length_ang": 1.59, "bond_order": 0.65, "charge": -0.56, "hydrogen_bonds_accepted": 0, "angle_from_the_leaving_atom": 115}, {"atoms": "Si2–F3", "group": "F", "length_ang": 1.609, "bond_order": 0.62, "charge": -0.58, "hydrogen_bonds_accepted": 0, "angle_from_the_leaving_atom": 107}, {"atoms": "Si2–F4", "group": "F", "length_ang": 1.593, "bond_order": 0.65, "charge": -0.56, "hydrogen_bonds_accepted": 0, "angle_from_the_leaving_atom": 119}]}, {"point": "saddle 1", "what": "Between the two ends of its descents, Si2–O9 forms and H29 moves from O9 to O8.", "unstable_mode_per_cm": "84i", "that_mode_mostly_changes": ["Si2–O9"], "free_energy_at_25_C_kJ_per_mol": {"ωB97M-V": 33.6, "PBE0-D3(BJ)": 39.4, "r²SCAN-D4": 33.9, "LC-ωPBE-D3(BJ)": 34.7, "ωB97M-V in C-PCM": 39.1}, "energy_without_thermal_terms_by_ωB97M-V_kJ_per_mol": -29.6, "centre": "Si2", "centre's_charge": 2.01, "centre's_neighbours": [{"atoms": "Si2–N5", "group": "N(Si)(Si), which leaves", "length_ang": 1.692, "bond_order": 0.8, "charge": -1.35, "hydrogen_bonds_accepted": 0}, {"atoms": "Si2–F1", "group": "F", "length_ang": 1.601, "bond_order": 0.64, "charge": -0.57, "hydrogen_bonds_accepted": 0, "angle_from_the_leaving_atom": 119}, {"atoms": "Si2–F3", "group": "F", "length_ang": 1.634, "bond_order": 0.58, "charge": -0.6, "hydrogen_bonds_accepted": 0, "angle_from_the_leaving_atom": 101}, {"atoms": "Si2–F4", "group": "F", "length_ang": 1.602, "bond_order": 0.64, "charge": -0.57, "hydrogen_bonds_accepted": 0, "angle_from_the_leaving_atom": 122}, {"atoms": "Si2–O9", "group": "OH(P)", "length_ang": 2.292, "bond_order": 0.19, "charge": -0.83, "hydrogen_bonds_accepted": 0, "angle_from_the_leaving_atom": 84}], "other_changing_bonds": [{"atoms": "O8–H29", "length_ang": 1.553, "bond_order": 0.18}, {"atoms": "O9–H29", "length_ang": 1.027, "bond_order": 0.65}]}, {"point": "intermediate 1", "what": "an adduct", "molecules": "Si₃H₈PNO₄F₃⁻ + 4 H₂O", "free_energy_at_25_C_kJ_per_mol": {"ωB97M-V": -20.1, "PBE0-D3(BJ)": -17.9, "r²SCAN-D4": -20.2, "LC-ωPBE-D3(BJ)": -24.3, "ωB97M-V in C-PCM": -21.5}, "energy_without_thermal_terms_by_ωB97M-V_kJ_per_mol": -83.1, "centre": "Si2", "centre's_charge": 1.95, "centre's_neighbours": [{"atoms": "Si2–N5", "group": "N(Si)(Si), which leaves", "length_ang": 1.733, "bond_order": 0.75, "charge": -1.33, "hydrogen_bonds_accepted": 0}, {"atoms": "Si2–F1", "group": "F", "length_ang": 1.721, "bond_order": 0.47, "charge": -0.6, "hydrogen_bonds_accepted": 1, "angle_from_the_leaving_atom": 92}, {"atoms": "Si2–F3", "group": "F", "length_ang": 1.729, "bond_order": 0.47, "charge": -0.6, "hydrogen_bonds_accepted": 1, "angle_from_the_leaving_atom": 91}, {"atoms": "Si2–F4", "group": "F", "length_ang": 1.635, "bond_order": 0.61, "charge": -0.59, "hydrogen_bonds_accepted": 0, "angle_from_the_leaving_atom": 123}, {"atoms": "Si2–O9", "group": "O(P)", "length_ang": 1.681, "bond_order": 0.62, "charge": -0.97, "hydrogen_bonds_accepted": 0, "angle_from_the_leaving_atom": 124}]}, {"point": "saddle 2", "what": "Between the two ends of its descents, Si2–O14 forms.", "unstable_mode_per_cm": "55i", "that_mode_mostly_changes": ["Si2–O14"], "free_energy_at_25_C_kJ_per_mol": {"ωB97M-V": 6.3, "PBE0-D3(BJ)": 15.0, "r²SCAN-D4": 7.0, "LC-ωPBE-D3(BJ)": 5.5, "ωB97M-V in C-PCM": 1.6}, "energy_without_thermal_terms_by_ωB97M-V_kJ_per_mol": -56.0, "centre": "Si2", "centre's_charge": 1.92, "centre's_neighbours": [{"atoms": "Si2–N5", "group": "N(Si)(Si), which leaves", "length_ang": 1.747, "bond_order": 0.68, "charge": -1.34, "hydrogen_bonds_accepted": 0}, {"atoms": "Si2–F1", "group": "F", "length_ang": 1.674, "bond_order": 0.55, "charge": -0.61, "hydrogen_bonds_accepted": 0, "angle_from_the_leaving_atom": 100}, {"atoms": "Si2–F3", "group": "F", "length_ang": 1.692, "bond_order": 0.52, "charge": -0.6, "hydrogen_bonds_accepted": 1, "angle_from_the_leaving_atom": 103}, {"atoms": "Si2–F4", "group": "F", "length_ang": 1.674, "bond_order": 0.54, "charge": -0.61, "hydrogen_bonds_accepted": 1, "angle_from_the_leaving_atom": 104}, {"atoms": "Si2–O9", "group": "O(P)", "length_ang": 1.744, "bond_order": 0.55, "charge": -0.97, "hydrogen_bonds_accepted": 0, "angle_from_the_leaving_atom": 99}, {"atoms": "Si2–O14", "group": "OH₂", "length_ang": 2.706, "bond_order": 0.1, "charge": -0.74, "hydrogen_bonds_accepted": 1, "angle_from_the_leaving_atom": 177}]}, {"point": "intermediate 2", "what": "an adduct", "molecules": "Si₃H₁₀PNO₅F₃⁻ + 3 H₂O", "free_energy_at_25_C_kJ_per_mol": {"ωB97M-V": -11.6, "PBE0-D3(BJ)": -0.6, "r²SCAN-D4": -7.9, "LC-ωPBE-D3(BJ)": -14.9, "ωB97M-V in C-PCM": -14.8}, "energy_without_thermal_terms_by_ωB97M-V_kJ_per_mol": -75.0, "centre": "Si2", "centre's_charge": 1.89, "centre's_neighbours": [{"atoms": "Si2–N5", "group": "N(Si)(Si), which leaves", "length_ang": 1.803, "bond_order": 0.62, "charge": -1.33, "hydrogen_bonds_accepted": 0}, {"atoms": "Si2–F1", "group": "F", "length_ang": 1.739, "bond_order": 0.48, "charge": -0.6, "hydrogen_bonds_accepted": 1, "angle_from_the_leaving_atom": 176}, {"atoms": "Si2–F3", "group": "F", "length_ang": 1.715, "bond_order": 0.49, "charge": -0.6, "hydrogen_bonds_accepted": 1, "angle_from_the_leaving_atom": 96}, {"atoms": "Si2–F4", "group": "F", "length_ang": 1.689, "bond_order": 0.51, "charge": -0.62, "hydrogen_bonds_accepted": 0, "angle_from_the_leaving_atom": 93}, {"atoms": "Si2–O12", "group": "O(P)", "length_ang": 1.789, "bond_order": 0.48, "charge": -0.97, "hydrogen_bonds_accepted": 0, "angle_from_the_leaving_atom": 90}, {"atoms": "Si2–O15", "group": "OH₂", "length_ang": 1.89, "bond_order": 0.41, "charge": -0.71, "hydrogen_bonds_accepted": 0, "angle_from_the_leaving_atom": 91}]}, {"point": "saddle 3", "what": "Between the two ends of its descents, Si2–O11 breaks and H24 moves from O8 to O9.", "unstable_mode_per_cm": "74i", "that_mode_mostly_changes": ["Si2–O11"], "free_energy_at_25_C_kJ_per_mol": {"ωB97M-V": 21.5, "PBE0-D3(BJ)": 28.5, "r²SCAN-D4": 18.5, "LC-ωPBE-D3(BJ)": 20.7, "ωB97M-V in C-PCM": 16.9}, "energy_without_thermal_terms_by_ωB97M-V_kJ_per_mol": -44.0, "centre": "Si2", "centre's_charge": 1.91, "centre's_neighbours": [{"atoms": "Si2–N5", "group": "N(Si)(Si), which leaves", "length_ang": 1.793, "bond_order": 0.65, "charge": -1.32, "hydrogen_bonds_accepted": 0}, {"atoms": "Si2–F1", "group": "F", "length_ang": 1.696, "bond_order": 0.5, "charge": -0.62, "hydrogen_bonds_accepted": 0, "angle_from_the_leaving_atom": 91}, {"atoms": "Si2–F3", "group": "F", "length_ang": 1.667, "bond_order": 0.54, "charge": -0.63, "hydrogen_bonds_accepted": 0, "angle_from_the_leaving_atom": 99}, {"atoms": "Si2–F4", "group": "F", "length_ang": 1.707, "bond_order": 0.48, "charge": -0.6, "hydrogen_bonds_accepted": 1, "angle_from_the_leaving_atom": 91}, {"atoms": "Si2–O8", "group": "OH", "length_ang": 1.755, "bond_order": 0.58, "charge": -0.84, "hydrogen_bonds_accepted": 1, "angle_from_the_leaving_atom": 167}, {"atoms": "Si2–O11", "group": "O(P)", "length_ang": 2.295, "bond_order": 0.21, "charge": -0.98, "hydrogen_bonds_accepted": 1, "angle_from_the_leaving_atom": 84}], "other_changing_bonds": [{"atoms": "O8–H24", "length_ang": 1.46, "bond_order": 0.22}, {"atoms": "O9–H24", "length_ang": 1.048, "bond_order": 0.61}]}, {"point": "intermediate 3", "what": "an adduct", "molecules": "Si₃H₇NOF₃⁻ + H₃PO₄ + 3 H₂O", "free_energy_at_25_C_kJ_per_mol": {"ωB97M-V": -10.8, "PBE0-D3(BJ)": -10.0, "r²SCAN-D4": -14.0, "LC-ωPBE-D3(BJ)": -13.5, "ωB97M-V in C-PCM": -13.5}, "energy_without_thermal_terms_by_ωB97M-V_kJ_per_mol": -78.8, "centre": "Si2", "centre's_charge": 1.94, "centre's_neighbours": [{"atoms": "Si2–N5", "group": "N(Si)(Si), which leaves", "length_ang": 1.756, "bond_order": 0.7, "charge": -1.33, "hydrogen_bonds_accepted": 1}, {"atoms": "Si2–F1", "group": "F", "length_ang": 1.698, "bond_order": 0.49, "charge": -0.63, "hydrogen_bonds_accepted": 0, "angle_from_the_leaving_atom": 92}, {"atoms": "Si2–F3", "group": "F", "length_ang": 1.639, "bond_order": 0.6, "charge": -0.6, "hydrogen_bonds_accepted": 0, "angle_from_the_leaving_atom": 119}, {"atoms": "Si2–F4", "group": "F", "length_ang": 1.763, "bond_order": 0.43, "charge": -0.6, "hydrogen_bonds_accepted": 1, "angle_from_the_leaving_atom": 90}, {"atoms": "Si2–O8", "group": "OH", "length_ang": 1.665, "bond_order": 0.71, "charge": -0.88, "hydrogen_bonds_accepted": 1, "angle_from_the_leaving_atom": 123}]}, {"point": "saddle 4", "what": "Between the two ends of its descents, H25 moves from O11 to N5.", "unstable_mode_per_cm": "920i", "that_mode_mostly_changes": ["N5–H25", "O11–H25"], "free_energy_at_25_C_kJ_per_mol": {"ωB97M-V": 19.2, "PBE0-D3(BJ)": 17.0, "r²SCAN-D4": 11.0, "LC-ωPBE-D3(BJ)": 11.2, "ωB97M-V in C-PCM": 20.6}, "energy_without_thermal_terms_by_ωB97M-V_kJ_per_mol": -36.8, "centre": "Si2", "centre's_charge": 1.97, "centre's_neighbours": [{"atoms": "Si2–N5", "group": "NH(Si)(Si), which leaves", "length_ang": 1.82, "bond_order": 0.59, "charge": -1.21, "hydrogen_bonds_accepted": 0}, {"atoms": "Si2–F1", "group": "F", "length_ang": 1.634, "bond_order": 0.61, "charge": -0.59, "hydrogen_bonds_accepted": 0, "angle_from_the_leaving_atom": 117}, {"atoms": "Si2–F3", "group": "F", "length_ang": 1.69, "bond_order": 0.5, "charge": -0.62, "hydrogen_bonds_accepted": 0, "angle_from_the_leaving_atom": 91}, {"atoms": "Si2–F4", "group": "F", "length_ang": 1.705, "bond_order": 0.49, "charge": -0.63, "hydrogen_bonds_accepted": 0, "angle_from_the_leaving_atom": 89}, {"atoms": "Si2–O14", "group": "OH", "length_ang": 1.665, "bond_order": 0.71, "charge": -0.87, "hydrogen_bonds_accepted": 1, "angle_from_the_leaving_atom": 121}], "other_changing_bonds": [{"atoms": "N5–H25", "length_ang": 1.262, "bond_order": 0.44}, {"atoms": "O11–H25", "length_ang": 1.252, "bond_order": 0.37}]}, {"point": "intermediate 4", "what": "an adduct", "molecules": "Si₃H₈NOF₃ + H₂PO₄⁻ + 3 H₂O", "free_energy_at_25_C_kJ_per_mol": {"ωB97M-V": 8.1, "PBE0-D3(BJ)": 9.3, "r²SCAN-D4": 5.1, "LC-ωPBE-D3(BJ)": 3.0, "ωB97M-V in C-PCM": 11.4}, "energy_without_thermal_terms_by_ωB97M-V_kJ_per_mol": -55.8, "centre": "Si2", "centre's_charge": 1.99, "centre's_neighbours": [{"atoms": "Si2–N5", "group": "NH(Si)(Si), which leaves", "length_ang": 2.013, "bond_order": 0.42, "charge": -1.11, "hydrogen_bonds_accepted": 0}, {"atoms": "Si2–F1", "group": "F", "length_ang": 1.632, "bond_order": 0.59, "charge": -0.59, "hydrogen_bonds_accepted": 0, "angle_from_the_leaving_atom": 86}, {"atoms": "Si2–F3", "group": "F", "length_ang": 1.632, "bond_order": 0.59, "charge": -0.58, "hydrogen_bonds_accepted": 0, "angle_from_the_leaving_atom": 86}, {"atoms": "Si2–F4", "group": "F", "length_ang": 1.664, "bond_order": 0.56, "charge": -0.62, "hydrogen_bonds_accepted": 0, "angle_from_the_leaving_atom": 175}, {"atoms": "Si2–O15", "group": "OH", "length_ang": 1.633, "bond_order": 0.75, "charge": -0.88, "hydrogen_bonds_accepted": 2, "angle_from_the_leaving_atom": 92}]}, {"point": "saddle 5", "what": "Between the two ends of its descents, Si2–N5 breaks and H26 moves from O15 to O12.", "unstable_mode_per_cm": "173i", "that_mode_mostly_changes": ["Si2–N5"], "free_energy_at_25_C_kJ_per_mol": {"ωB97M-V": 5.2, "PBE0-D3(BJ)": 8.4, "r²SCAN-D4": 1.9, "LC-ωPBE-D3(BJ)": 4.2, "ωB97M-V in C-PCM": 8.5}, "energy_without_thermal_terms_by_ωB97M-V_kJ_per_mol": -51.6, "note": "By ωB97M-V, with the thermal terms, it lies under a neighbouring minimum, and so is no barrier from that side.", "centre": "Si2", "centre's_charge": 2.03, "centre's_neighbours": [{"atoms": "Si2–N5", "group": "NH(Si)(Si), which leaves", "length_ang": 2.349, "bond_order": 0.25, "charge": -1.13, "hydrogen_bonds_accepted": 0}, {"atoms": "Si2–F1", "group": "F", "length_ang": 1.609, "bond_order": 0.62, "charge": -0.57, "hydrogen_bonds_accepted": 0, "angle_from_the_leaving_atom": 81}, {"atoms": "Si2–F3", "group": "F", "length_ang": 1.608, "bond_order": 0.62, "charge": -0.57, "hydrogen_bonds_accepted": 0, "angle_from_the_leaving_atom": 81}, {"atoms": "Si2–F4", "group": "F", "length_ang": 1.633, "bond_order": 0.59, "charge": -0.6, "hydrogen_bonds_accepted": 0, "angle_from_the_leaving_atom": 175}, {"atoms": "Si2–O15", "group": "OH", "length_ang": 1.608, "bond_order": 0.8, "charge": -0.89, "hydrogen_bonds_accepted": 2, "angle_from_the_leaving_atom": 87}], "other_changing_bonds": [{"atoms": "O12–H26", "length_ang": 1.488, "bond_order": 0.2}, {"atoms": "O15–H26", "length_ang": 1.031, "bond_order": 0.63}]}, {"point": "the products' complex", "molecules": "SiH₂O₂F₃⁻ + H₃PO₄ + Si₂H₇N + 2 H₂O", "free_energy_at_25_C_kJ_per_mol": {"ωB97M-V": -31.4, "PBE0-D3(BJ)": -28.5, "r²SCAN-D4": -34.5, "LC-ωPBE-D3(BJ)": -35.5, "ωB97M-V in C-PCM": -31.5}, "energy_without_thermal_terms_by_ωB97M-V_kJ_per_mol": -86.1, "centre": "Si2", "centre's_charge": 1.99, "centre's_neighbours": [{"atoms": "Si2–N5", "group": "NH(Si)(Si), which leaves", "length_ang": 3.928, "bond_order": 0, "charge": -1.16, "hydrogen_bonds_accepted": 1}, {"atoms": "Si2–F1", "group": "F", "length_ang": 1.731, "bond_order": 0.46, "charge": -0.61, "hydrogen_bonds_accepted": 1}, {"atoms": "Si2–F3", "group": "F", "length_ang": 1.703, "bond_order": 0.51, "charge": -0.65, "hydrogen_bonds_accepted": 0}, {"atoms": "Si2–F4", "group": "F", "length_ang": 1.639, "bond_order": 0.59, "charge": -0.6, "hydrogen_bonds_accepted": 0}, {"atoms": "Si2–O8", "group": "OH", "length_ang": 1.662, "bond_order": 0.73, "charge": -0.92, "hydrogen_bonds_accepted": 0}, {"atoms": "Si2–O15", "group": "OH", "length_ang": 1.672, "bond_order": 0.67, "charge": -0.87, "hydrogen_bonds_accepted": 2}]}], "another_path": {"mechanism": "associative: the centre takes a new group, and the bond breaks afterwards", "points": ["the reactants' complex", "saddle 1", "intermediate 1", "saddle 2", "intermediate 2", {"point": "saddle 6", "what": "Between the two ends of its descents, Si2–O12 breaks.", "unstable_mode_per_cm": "43i", "that_mode_mostly_changes": ["Si2–O12"], "free_energy_at_25_C_kJ_per_mol": {"ωB97M-V": 34.3, "PBE0-D3(BJ)": 42.2, "r²SCAN-D4": 33.1, "LC-ωPBE-D3(BJ)": 34.7, "ωB97M-V in C-PCM": 39.2}, "energy_without_thermal_terms_by_ωB97M-V_kJ_per_mol": -28.5, "centre": "Si2", "centre's_charge": 1.95, "centre's_neighbours": [{"atoms": "Si2–N5", "group": "N(Si)(Si), which leaves", "length_ang": 1.742, "bond_order": 0.69, "charge": -1.34, "hydrogen_bonds_accepted": 0}, {"atoms": "Si2–F1", "group": "F", "length_ang": 1.692, "bond_order": 0.51, "charge": -0.59, "hydrogen_bonds_accepted": 1, "angle_from_the_leaving_atom": 99}, {"atoms": "Si2–F3", "group": "F", "length_ang": 1.653, "bond_order": 0.58, "charge": -0.6, "hydrogen_bonds_accepted": 0, "angle_from_the_leaving_atom": 106}, {"atoms": "Si2–F4", "group": "F", "length_ang": 1.664, "bond_order": 0.55, "charge": -0.61, "hydrogen_bonds_accepted": 0, "angle_from_the_leaving_atom": 100}, {"atoms": "Si2–O12", "group": "O(P)", "length_ang": 2.736, "bond_order": 0.1, "charge": -1.04, "hydrogen_bonds_accepted": 1, "angle_from_the_leaving_atom": 179}, {"atoms": "Si2–O14", "group": "OH₂", "length_ang": 1.782, "bond_order": 0.5, "charge": -0.71, "hydrogen_bonds_accepted": 0, "angle_from_the_leaving_atom": 104}]}, {"point": "intermediate 5", "what": "an adduct", "molecules": "Si₃H₈NOF₃ + H₂PO₄⁻ + 3 H₂O", "free_energy_at_25_C_kJ_per_mol": {"ωB97M-V": -0.7, "PBE0-D3(BJ)": -2.9, "r²SCAN-D4": -8.2, "LC-ωPBE-D3(BJ)": -7.5, "ωB97M-V in C-PCM": 8.2}, "energy_without_thermal_terms_by_ωB97M-V_kJ_per_mol": -61.2, "centre": "Si2", "centre's_charge": 1.97, "centre's_neighbours": [{"atoms": "Si2–N5", "group": "N(Si)(Si), which leaves", "length_ang": 1.742, "bond_order": 0.72, "charge": -1.33, "hydrogen_bonds_accepted": 1}, {"atoms": "Si2–F1", "group": "F", "length_ang": 1.689, "bond_order": 0.51, "charge": -0.62, "hydrogen_bonds_accepted": 0, "angle_from_the_leaving_atom": 93}, {"atoms": "Si2–F3", "group": "F", "length_ang": 1.631, "bond_order": 0.61, "charge": -0.59, "hydrogen_bonds_accepted": 0, "angle_from_the_leaving_atom": 121}, {"atoms": "Si2–F4", "group": "F", "length_ang": 1.717, "bond_order": 0.47, "charge": -0.6, "hydrogen_bonds_accepted": 1, "angle_from_the_leaving_atom": 92}, {"atoms": "Si2–O8", "group": "OH₂", "length_ang": 1.714, "bond_order": 0.59, "charge": -0.74, "hydrogen_bonds_accepted": 0, "angle_from_the_leaving_atom": 121}]}, {"point": "saddle 7", "what": "Between the two ends of its descents, H24 moves from O8 to O9.", "unstable_mode_per_cm": "354i", "that_mode_mostly_changes": ["O9–H24", "O8–H24"], "free_energy_at_25_C_kJ_per_mol": {"ωB97M-V": -5.3, "PBE0-D3(BJ)": -7.7, "r²SCAN-D4": -13.5, "LC-ωPBE-D3(BJ)": -12.3, "ωB97M-V in C-PCM": 1.3}, "energy_without_thermal_terms_by_ωB97M-V_kJ_per_mol": -61.0, "note": "By ωB97M-V, with the thermal terms, it lies under a neighbouring minimum, and so is no barrier from that side.", "centre": "Si2", "centre's_charge": 1.96, "centre's_neighbours": [{"atoms": "Si2–N5", "group": "N(Si)(Si), which leaves", "length_ang": 1.746, "bond_order": 0.72, "charge": -1.33, "hydrogen_bonds_accepted": 1}, {"atoms": "Si2–F1", "group": "F", "length_ang": 1.693, "bond_order": 0.51, "charge": -0.62, "hydrogen_bonds_accepted": 0, "angle_from_the_leaving_atom": 93}, {"atoms": "Si2–F3", "group": "F", "length_ang": 1.632, "bond_order": 0.61, "charge": -0.59, "hydrogen_bonds_accepted": 0, "angle_from_the_leaving_atom": 121}, {"atoms": "Si2–F4", "group": "F", "length_ang": 1.723, "bond_order": 0.47, "charge": -0.6, "hydrogen_bonds_accepted": 1, "angle_from_the_leaving_atom": 92}, {"atoms": "Si2–O8", "group": "OH₂", "length_ang": 1.702, "bond_order": 0.61, "charge": -0.77, "hydrogen_bonds_accepted": 0, "angle_from_the_leaving_atom": 121}], "other_changing_bonds": [{"atoms": "O8–H24", "length_ang": 1.144, "bond_order": 0.47}, {"atoms": "O9–H24", "length_ang": 1.277, "bond_order": 0.35}]}, "intermediate 3", "saddle 4", "intermediate 4", "saddle 5", "the products' complex"], "barrier_at_25_C_kJ_per_mol": {"ωB97M-V": 54.4, "PBE0-D3(BJ)": 60.1, "r²SCAN-D4": 53.2, "LC-ωPBE-D3(BJ)": 59.0, "ωB97M-V in C-PCM": 60.7}}, "other_minima": [{"point": "intermediate 6", "what": "an adduct", "molecules": "Si₃H₁₀PNO₅F₃⁻ + 3 H₂O", "free_energy_at_25_C_kJ_per_mol": {"ωB97M-V": -23.1, "PBE0-D3(BJ)": -14.6, "r²SCAN-D4": -21.2, "LC-ωPBE-D3(BJ)": -29.8, "ωB97M-V in C-PCM": -28.1}, "energy_without_thermal_terms_by_ωB97M-V_kJ_per_mol": -92.1, "centre": "Si2", "centre's_charge": 1.91, "centre's_neighbours": [{"atoms": "Si2–N5", "group": "NH(Si)(Si), which leaves", "length_ang": 2.003, "bond_order": 0.41, "charge": -1.1, "hydrogen_bonds_accepted": 0}, {"atoms": "Si2–F1", "group": "F", "length_ang": 1.691, "bond_order": 0.52, "charge": -0.64, "hydrogen_bonds_accepted": 0, "angle_from_the_leaving_atom": 87}, {"atoms": "Si2–F3", "group": "F", "length_ang": 1.704, "bond_order": 0.5, "charge": -0.63, "hydrogen_bonds_accepted": 0, "angle_from_the_leaving_atom": 88}, {"atoms": "Si2–F4", "group": "F", "length_ang": 1.711, "bond_order": 0.5, "charge": -0.6, "hydrogen_bonds_accepted": 1, "angle_from_the_leaving_atom": 178}, {"atoms": "Si2–O12", "group": "O(P)", "length_ang": 1.752, "bond_order": 0.51, "charge": -0.98, "hydrogen_bonds_accepted": 0, "angle_from_the_leaving_atom": 87}, {"atoms": "Si2–O14", "group": "OH", "length_ang": 1.744, "bond_order": 0.56, "charge": -0.87, "hydrogen_bonds_accepted": 1, "angle_from_the_leaving_atom": 89}]}, {"point": "intermediate 7", "what": "an adduct", "molecules": "Si₃H₁₀PNO₅F₃⁻ + 3 H₂O", "free_energy_at_25_C_kJ_per_mol": {"ωB97M-V": -14.8, "PBE0-D3(BJ)": -6.0, "r²SCAN-D4": -12.6, "LC-ωPBE-D3(BJ)": -22.8, "ωB97M-V in C-PCM": -11.3}, "energy_without_thermal_terms_by_ωB97M-V_kJ_per_mol": -80.6, "centre": "Si2", "centre's_charge": 1.92, "centre's_neighbours": [{"atoms": "Si2–N5", "group": "NH(Si)(Si), which leaves", "length_ang": 2.009, "bond_order": 0.41, "charge": -1.11, "hydrogen_bonds_accepted": 0}, {"atoms": "Si2–F1", "group": "F", "length_ang": 1.677, "bond_order": 0.54, "charge": -0.63, "hydrogen_bonds_accepted": 0, "angle_from_the_leaving_atom": 178}, {"atoms": "Si2–F3", "group": "F", "length_ang": 1.688, "bond_order": 0.51, "charge": -0.62, "hydrogen_bonds_accepted": 0, "angle_from_the_leaving_atom": 87}, {"atoms": "Si2–F4", "group": "F", "length_ang": 1.692, "bond_order": 0.52, "charge": -0.62, "hydrogen_bonds_accepted": 1, "angle_from_the_leaving_atom": 88}, {"atoms": "Si2–O8", "group": "OH₂", "length_ang": 1.825, "bond_order": 0.44, "charge": -0.71, "hydrogen_bonds_accepted": 0, "angle_from_the_leaving_atom": 88}, {"atoms": "Si2–O11", "group": "O(P)", "length_ang": 1.738, "bond_order": 0.55, "charge": -1.0, "hydrogen_bonds_accepted": 0, "angle_from_the_leaving_atom": 89}], "imaginary_modes_counted_as_real_per_cm": ["85i"]}], "ways_into_side_wells": [{"from": "intermediate 2", "to": "intermediate 7", "point": "saddle 8", "what": "Between the two ends of its descents, H30 moves from O13 to N5.", "unstable_mode_per_cm": "616i", "that_mode_mostly_changes": ["N5–H30", "O13–H30"], "free_energy_at_25_C_kJ_per_mol": {"ωB97M-V": 6.4, "PBE0-D3(BJ)": 9.7, "r²SCAN-D4": 0.5, "LC-ωPBE-D3(BJ)": -2.2, "ωB97M-V in C-PCM": 7.0}, "energy_without_thermal_terms_by_ωB97M-V_kJ_per_mol": -51.6, "centre": "Si2", "centre's_charge": 1.9, "centre's_neighbours": [{"atoms": "Si2–N5", "group": "N(Si)(Si), which leaves", "length_ang": 1.898, "bond_order": 0.53, "charge": -1.25, "hydrogen_bonds_accepted": 1}, {"atoms": "Si2–F1", "group": "F", "length_ang": 1.692, "bond_order": 0.51, "charge": -0.63, "hydrogen_bonds_accepted": 0, "angle_from_the_leaving_atom": 90}, {"atoms": "Si2–F3", "group": "F", "length_ang": 1.69, "bond_order": 0.51, "charge": -0.61, "hydrogen_bonds_accepted": 0, "angle_from_the_leaving_atom": 91}, {"atoms": "Si2–F4", "group": "F", "length_ang": 1.713, "bond_order": 0.5, "charge": -0.61, "hydrogen_bonds_accepted": 1, "angle_from_the_leaving_atom": 180}, {"atoms": "Si2–O12", "group": "O(P)", "length_ang": 1.783, "bond_order": 0.51, "charge": -0.99, "hydrogen_bonds_accepted": 0, "angle_from_the_leaving_atom": 92}, {"atoms": "Si2–O14", "group": "OH₂", "length_ang": 1.852, "bond_order": 0.44, "charge": -0.71, "hydrogen_bonds_accepted": 0, "angle_from_the_leaving_atom": 91}], "other_changing_bonds": [{"atoms": "N5–H30", "length_ang": 1.404, "bond_order": 0.32}, {"atoms": "O13–H30", "length_ang": 1.133, "bond_order": 0.5}]}], "net_reaction": {"about": "That bond's reaction with the neutral reagent, between separate molecules in the continuum with no explicit water, each at 1 mol/L but for water, which is pure. Against eight measured equilibria, ωB97M-V's net reactions are 28 kJ/mol (109%) too favourable for the four in which HF replaces a borate's OH, and 6 (47%) off on average for the rest.", "smiles": "F[Si](F)(F)N([SiH3])[SiH3] + O >> O[Si](F)(F)F + [SiH3]N[SiH3]", "free_energy_at_25_C_kJ_per_mol": {"ωB97M-V": -38.2, "PBE0-D3(BJ)": -36.5, "r²SCAN-D4": -42.2, "LC-ωPBE-D3(BJ)": -33.6, "CCSD(T)": -39.1, "ωB97M-V in C-PCM": -42.2}, "energy_without_thermal_terms_by_ωB97M-V_kJ_per_mol": -18.8}, "other_saddles_or_held_points": {"about": "These are the structures' own B3LYP-D4 energies, with no thermal terms, above the reactants' complex. None is on the paths above.", "list": [{"between": ["intermediate 7", "intermediate 6"], "is_a_saddle": true, "energy_kJ_per_mol": -43.7, "changing_bonds_ang": ["O–H 1.18", "O–H 1.23"]}, {"between": ["an adduct", "an adduct"], "is_a_saddle": true, "energy_kJ_per_mol": -37.2, "changing_bonds_ang": ["O–H 1.20", "O–H 1.20"]}, {"between": ["the products' complex", "an adduct"], "is_a_saddle": true, "energy_kJ_per_mol": -33.0, "changing_bonds_ang": ["Si–N 2.75"]}, {"between": ["intermediate 7", "an adduct"], "is_a_saddle": true, "energy_kJ_per_mol": -5.4, "changing_bonds_ang": ["O–H 1.18", "O–H 1.25"]}, {"between": ["intermediate 3", "an adduct"], "is_a_saddle": true, "energy_kJ_per_mol": -3.1, "changing_bonds_ang": ["Si–O 2.59"]}, {"between": ["intermediate 4", "an adduct"], "is_a_saddle": true, "energy_kJ_per_mol": -2.6, "changing_bonds_ang": ["Si–O 2.41"]}, {"between": ["intermediate 6", "an adduct"], "is_a_saddle": true, "energy_kJ_per_mol": 0.3, "changing_bonds_ang": ["O–H 1.18", "O–H 1.64", "O–H 1.24"]}, {"between": ["intermediate 3", "an adduct"], "is_a_saddle": true, "energy_kJ_per_mol": 3.7, "changing_bonds_ang": ["Si–O 2.29"]}, {"between": ["an adduct", "an adduct"], "is_a_saddle": true, "energy_kJ_per_mol": 6.0, "changing_bonds_ang": ["N–H 1.42", "O–H 1.13"]}]}, "starts_in_the_search": 8506, "doubts": ["Some of these results are doubtful; see the notes after them."], "series": ["Si–N(SiH₃)₂, with NH₂ or F on the centre, in which what changes is the number of F groups on the centre", "SiF₃ bound to N, in which what changes is the group that leaves", "SiF₃ bound to SiH₃ through a bridge, in which what changes is the bridge", "SiF₃–N(SiH₃)₂ with each etchant"], "structures_ang": {"the separate cluster": ["F -1.927 -1.935 0.408", "Si -1.650 -0.385 0.175", "F -2.467 0.034 -1.125", "F -2.358 0.335 1.406", "N -0.030 0.000 -0.006", "Si 1.137 -0.373 1.275", "Si 0.601 0.782 -1.466", "H 1.771 0.876 1.752", "H 2.174 -1.291 0.753", "H 0.373 -1.018 2.368", "H 2.046 0.982 -1.212", "H 0.401 -0.089 -2.646", "H -0.073 2.082 -1.682"], "the reactants' complex": ["F -2.531 -1.244 -1.179", "Si -1.685 -0.730 -2.423", "F -2.582 -1.167 -3.686", "F -0.418 -1.676 -2.616", "N -1.467 0.936 -2.511", "Si -1.533 2.041 -1.130", "Si -1.201 1.719 -4.072", "O -1.147 -1.089 2.085", "O -0.162 -0.308 -0.231", "P 1.440 -0.202 -0.163", "O 1.932 0.297 -1.478", "O 1.934 -1.721 -0.001", "O 1.813 0.577 1.083", "O 1.171 -2.624 2.435", "O -0.132 1.373 2.804", "O 2.728 -0.606 3.326", "H -2.333 1.466 -0.033", "H -0.196 2.469 -0.675", "H -2.230 3.247 -1.653", "H -2.470 2.232 -4.640", "H -0.272 2.851 -3.853", "H -0.602 0.729 -4.997", "H -0.889 -0.248 2.532", "H -0.435 -1.723 2.323", "H 2.478 -0.140 2.484", "H 1.667 -2.141 0.862", "H 1.347 -3.520 2.758", "H 1.787 -2.017 2.924", "H -0.591 -0.622 0.627", "H 0.296 1.462 3.669", "H 0.603 1.151 2.176", "H 3.680 -0.771 3.254"], "saddle 1": ["F -2.538 -1.155 -0.697", "Si -1.707 -0.641 -1.965", "F -2.791 -1.025 -3.126", "F -0.580 -1.684 -2.422", "N -1.541 1.026 -2.201", "Si -1.350 2.183 -0.891", "Si -1.692 1.680 -3.827", "O -0.941 -1.046 2.091", "O -0.198 -0.325 -0.269", "P 1.429 -0.297 -0.346", "O 1.824 0.189 -1.695", "O 1.844 -1.836 -0.225", "O 1.917 0.457 0.870", "O 1.293 -2.706 2.264", "O 0.262 1.322 2.844", "O 3.020 -0.773 3.014", "H -2.027 1.711 0.334", "H 0.060 2.527 -0.612", "H -2.032 3.418 -1.359", "H -3.098 2.003 -4.171", "H -0.888 2.923 -3.882", "H -1.159 0.699 -4.799", "H -0.624 -0.227 2.542", "H -0.249 -1.718 2.279", "H 3.951 -0.977 2.839", "H 1.642 -2.245 0.662", "H 1.445 -3.613 2.568", "H 1.981 -2.137 2.699", "H -0.551 -0.621 0.649", "H 0.865 1.106 2.088", "H -0.270 2.071 2.538", "H 2.703 -0.289 2.208"], "intermediate 1": ["F 0.399 -0.229 2.324", "Si -0.243 1.036 1.350", "F -0.948 2.326 0.441", "F -0.641 1.839 2.717", "N 1.276 1.255 0.544", "Si 2.670 0.340 1.082", "Si 1.417 2.447 -0.732", "O -0.136 -2.894 1.519", "O -1.445 -0.017 0.826", "P -2.078 -0.699 -0.429", "O -1.265 -0.232 -1.682", "O -3.505 -0.081 -0.613", "O -2.155 -2.173 -0.252", "O 1.557 -3.393 -0.563", "O -3.486 2.508 -0.498", "O 0.962 -1.356 -2.221", "H 3.832 0.789 0.274", "H 2.529 -1.117 0.874", "H 3.004 0.599 2.504", "H 1.242 3.838 -0.246", "H 2.794 2.347 -1.278", "H 0.485 2.205 -1.857", "H -0.916 -2.717 0.944", "H 0.097 -2.013 1.868", "H 1.203 -2.101 -1.604", "H -3.553 0.936 -0.580", "H 0.979 -3.253 0.233", "H 1.262 -4.234 -0.943", "H -4.102 2.861 0.163", "H -2.593 2.609 -0.104", "H 1.715 -0.745 -2.204", "H -0.356 -0.684 -1.856"], "saddle 2": ["F -2.212 0.819 1.530", "Si -0.895 0.155 0.739", "F -1.845 0.163 -0.661", "F 0.086 0.877 1.888", "N -1.008 -1.505 1.271", "Si 0.392 -2.530 1.188", "Si -2.516 -2.094 1.897", "O 3.563 2.399 -0.531", "O 0.528 0.023 -0.262", "P 1.035 0.255 -1.711", "O 0.446 1.479 -2.332", "O 0.809 -1.063 -2.538", "O 2.601 0.280 -1.636", "O -0.689 2.683 -0.205", "O 1.615 3.156 1.188", "O -1.616 -2.015 -2.315", "H 1.605 -1.851 1.704", "H 0.143 -3.723 2.036", "H 0.684 -3.014 -0.185", "H -2.800 -1.617 3.276", "H -3.655 -1.691 1.035", "H -2.470 -3.577 1.934", "H 3.685 3.119 -1.170", "H 2.992 1.131 -1.221", "H -0.383 2.397 -1.102", "H -0.119 -1.467 -2.483", "H 2.859 2.720 0.098", "H -1.538 3.128 -0.334", "H 1.468 2.369 1.741", "H 0.783 3.182 0.659", "H -1.936 -1.343 -1.680", "H -1.613 -2.848 -1.818"], "intermediate 2": ["F -1.393 -1.686 0.360", "Si -0.862 -0.310 -0.563", "F -0.488 -1.385 -1.845", "F -2.452 -0.128 -1.103", "N -0.304 1.180 -1.410", "Si 1.385 1.459 -1.635", "Si -1.485 2.247 -2.076", "O 0.647 1.943 2.212", "O 0.577 -2.205 1.969", "P 1.585 -1.226 1.220", "O 2.664 -2.126 0.508", "O 0.780 -0.530 0.114", "O 2.248 -0.315 2.191", "O 1.626 -3.084 -1.691", "O -1.326 0.696 0.968", "O -2.492 -0.553 3.002", "H 2.110 1.909 -0.416", "H 2.116 0.289 -2.186", "H 1.547 2.554 -2.632", "H -2.518 2.666 -1.095", "H -0.808 3.493 -2.531", "H -2.199 1.705 -3.266", "H -0.292 -2.236 1.498", "H 1.065 2.606 1.641", "H 2.322 -2.549 -0.350", "H 2.193 -2.932 -2.463", "H 0.862 -2.474 -1.809", "H 1.305 1.208 2.268", "H -2.700 -1.470 2.762", "H -0.578 1.216 1.394", "H -1.789 0.203 1.706", "H -3.344 -0.164 3.258"], "saddle 3": ["F 0.331 -2.137 -1.028", "Si -0.349 -0.682 -1.575", "F -1.060 -1.338 -2.933", "F -0.800 0.927 -1.921", "N -1.725 -0.864 -0.439", "Si -2.659 0.505 0.051", "Si -2.170 -2.461 0.049", "O 1.167 -0.314 -2.379", "O 2.400 1.481 -1.170", "P 1.735 1.368 0.242", "O 0.715 0.262 0.226", "O 1.167 2.784 0.601", "O 2.833 1.180 1.330", "O 0.420 -1.248 2.456", "O 3.107 -1.196 2.230", "O -0.448 3.566 -1.280", "H -1.846 1.600 0.629", "H -3.485 1.094 -1.040", "H -3.608 0.070 1.111", "H -1.313 -3.040 1.123", "H -3.551 -2.431 0.600", "H -2.169 -3.433 -1.073", "H 1.744 -1.091 -2.419", "H 1.964 0.758 -1.791", "H -0.682 2.675 -1.616", "H 0.525 3.155 -0.096", "H -0.066 -2.055 2.223", "H 0.401 -0.697 1.634", "H 2.989 0.221 1.678", "H 2.149 -1.378 2.426", "H 3.561 -1.213 3.087", "H -1.277 3.932 -0.936"], "intermediate 3": ["F -2.194 1.571 1.559", "Si -1.630 1.275 -0.016", "F -2.928 2.064 -0.631", "F -1.124 0.984 -1.679", "N -0.147 2.170 0.270", "Si 0.721 2.839 -1.102", "Si 0.171 2.774 1.889", "O -1.766 -0.362 0.257", "O -0.594 -2.399 -1.348", "P 0.624 -2.121 -2.311", "O 0.178 -0.813 -3.075", "O 1.868 -1.799 -1.411", "O 0.945 -3.193 -3.277", "O -0.233 -3.830 0.745", "O 1.649 -0.318 0.671", "O -0.284 -1.541 2.197", "H 1.525 1.819 -1.815", "H 1.660 3.860 -0.573", "H -0.178 3.519 -2.064", "H 1.548 3.330 1.884", "H 0.142 1.686 2.891", "H -0.746 3.862 2.305", "H -0.959 -1.067 1.650", "H -1.446 -0.963 -0.445", "H -0.274 -0.122 -2.526", "H 1.737 -1.190 -0.595", "H 0.645 -4.241 0.772", "H -0.418 -3.023 -0.550", "H 1.144 0.491 0.458", "H 1.078 -0.784 1.327", "H -0.505 -1.370 3.125", "H -0.208 -3.104 1.418"], "saddle 4": ["F 1.493 -0.591 -3.719", "Si 0.990 -0.132 -2.234", "F 0.304 1.261 -2.903", "F 1.671 -1.552 -1.580", "N -0.649 -0.711 -1.693", "Si -0.859 -2.501 -1.775", "Si -2.060 0.274 -2.235", "O 1.056 -0.698 4.125", "O -2.807 0.329 1.226", "P -1.405 0.304 1.721", "O -0.388 -0.386 0.784", "O -1.360 -0.424 3.125", "O -0.826 1.751 2.031", "O 1.928 0.830 -1.251", "O 2.208 -0.186 1.680", "O 0.662 2.820 0.166", "H -0.328 -3.130 -0.553", "H -2.317 -2.742 -1.858", "H -0.218 -3.032 -2.994", "H -2.121 0.302 -3.711", "H -1.989 1.622 -1.646", "H -3.266 -0.416 -1.731", "H 1.274 0.012 4.748", "H 1.598 -0.511 3.318", "H -0.570 -0.523 -0.448", "H -0.442 -0.510 3.539", "H 1.149 2.135 -0.353", "H 2.467 0.344 -0.606", "H 1.304 -0.248 1.289", "H 2.399 0.765 1.698", "H -0.246 2.150 1.304", "H 1.348 3.395 0.539"], "intermediate 4": ["F -1.649 0.239 2.582", "Si -1.466 -0.693 1.254", "F -1.465 -2.312 1.457", "F -3.106 -0.688 0.975", "N 0.479 -0.772 1.766", "Si 0.840 -1.979 3.068", "Si 1.199 0.854 2.109", "O 1.933 -1.954 -0.447", "O 0.631 2.759 -2.168", "P 1.270 1.325 -2.477", "O 0.347 0.676 -3.613", "O 1.169 0.475 -1.220", "O 2.626 1.541 -3.057", "O -2.014 -0.262 -2.780", "O -1.124 -0.021 -0.194", "O -1.684 2.638 -0.844", "H 0.928 -3.315 2.454", "H -0.218 -1.892 4.091", "H 2.147 -1.599 3.655", "H 1.080 1.058 3.568", "H 0.463 1.893 1.371", "H 2.621 0.803 1.713", "H 0.970 -1.173 0.933", "H 1.382 -2.625 -0.878", "H -0.537 0.319 -3.301", "H -0.189 0.153 -0.553", "H -2.151 -1.185 -3.043", "H 1.733 -1.109 -0.924", "H -1.664 1.698 -0.561", "H -1.858 -0.289 -1.808", "H -2.445 2.706 -1.441", "H -0.247 2.733 -1.684"], "saddle 5": ["F -1.810 0.118 2.480", "Si -1.724 -0.801 1.162", "F -1.544 -2.372 1.451", "F -3.334 -0.856 0.890", "N 0.551 -0.800 1.746", "Si 0.869 -1.926 3.087", "Si 1.148 0.863 1.966", "O 1.901 -2.269 -0.624", "O 0.766 2.622 -1.884", "P 1.311 1.175 -2.289", "O 0.430 0.714 -3.542", "O 1.046 0.217 -1.135", "O 2.724 1.323 -2.739", "O -1.991 -0.246 -2.938", "O -1.279 -0.164 -0.247", "O -1.693 2.577 -0.847", "H 0.917 -3.299 2.546", "H -0.198 -1.784 4.100", "H 2.173 -1.597 3.714", "H 1.056 1.131 3.422", "H 0.313 1.835 1.238", "H 2.562 0.959 1.541", "H 0.978 -1.220 0.905", "H 1.694 -1.362 -0.960", "H -0.489 0.378 -3.318", "H -0.312 -0.020 -0.575", "H -2.695 0.389 -3.138", "H 2.846 -2.249 -0.416", "H -1.736 1.631 -0.597", "H -1.949 -0.280 -1.958", "H -2.368 2.685 -1.535", "H -0.163 2.629 -1.507"], "the products' complex": ["F 1.313 -0.512 -2.394", "Si -0.238 0.189 -2.706", "F -1.747 0.920 -3.007", "F 0.458 1.669 -2.601", "N 0.370 1.212 1.038", "Si -1.034 2.236 1.152", "Si 2.036 1.716 1.150", "O -0.240 -0.593 -4.172", "O 0.002 -2.555 0.023", "P 1.519 -2.640 0.426", "O 1.609 -2.566 1.989", "O 2.181 -1.287 -0.069", "O 2.182 -3.868 -0.069", "O -3.384 -0.308 -0.571", "O -0.794 -0.499 -1.287", "O 0.212 -0.725 3.142", "H -0.731 3.315 2.120", "H -2.185 1.437 1.640", "H -1.416 2.844 -0.148", "H 2.812 0.823 2.043", "H 2.034 3.081 1.732", "H 2.697 1.755 -0.176", "H -1.030 -0.420 -4.704", "H 1.920 -0.999 -0.984", "H 1.051 -1.843 2.444", "H 0.223 0.435 0.382", "H -3.816 0.487 -0.924", "H -3.432 -0.199 0.393", "H -1.755 -0.371 -1.072", "H -0.302 -1.730 -0.497", "H 0.196 0.004 2.471", "H -0.713 -1.005 3.233"], "saddle 6": ["F 1.132 0.482 1.225", "Si -0.421 -0.157 1.016", "F -0.013 -1.385 2.045", "F -1.684 -1.063 0.422", "N -1.310 0.994 1.976", "Si -0.460 2.000 3.111", "Si -3.027 1.139 1.741", "O 1.897 1.505 -1.601", "O 2.998 -0.992 -1.797", "P 2.500 -1.974 -0.625", "O 3.172 -3.286 -0.846", "O 0.995 -1.916 -0.528", "O 3.107 -1.332 0.727", "O -0.359 0.598 -0.597", "O -0.537 -2.670 -2.573", "O -1.712 -0.270 -2.561", "H 0.473 1.205 3.947", "H -1.452 2.643 4.008", "H 0.321 3.078 2.452", "H -3.497 2.353 2.452", "H -3.782 -0.024 2.277", "H -3.369 1.284 0.305", "H 2.608 -0.083 -1.754", "H 2.404 2.092 -1.015", "H 1.792 1.995 -2.433", "H -1.110 -3.391 -2.271", "H 0.499 0.984 -0.943", "H -0.928 0.251 -1.388", "H 0.053 -2.456 -1.796", "H 2.535 -0.615 1.070", "H -1.484 0.204 -3.376", "H -1.340 -1.191 -2.669"], "intermediate 5": ["F -1.984 1.254 1.668", "Si -1.548 1.199 0.037", "F -2.943 1.941 -0.367", "F -1.213 1.008 -1.637", "N -0.084 2.107 0.298", "Si 0.784 2.755 -1.090", "Si 0.259 2.698 1.922", "O -1.551 -0.511 0.159", "O -0.581 -2.216 -1.342", "P 0.460 -2.026 -2.444", "O 0.037 -0.728 -3.289", "O 1.853 -1.669 -1.760", "O 0.669 -3.144 -3.401", "O 0.153 -3.563 0.949", "O 1.700 -0.473 0.596", "O -1.239 -1.732 2.343", "H 1.477 1.689 -1.850", "H 1.811 3.691 -0.573", "H -0.106 3.513 -2.000", "H 1.556 3.414 1.861", "H 0.408 1.581 2.883", "H -0.764 3.650 2.414", "H -1.481 -0.953 1.101", "H -1.133 -1.188 -0.555", "H -0.378 -0.027 -2.739", "H 1.783 -1.189 -0.879", "H 1.119 -3.533 1.025", "H -0.049 -3.142 0.078", "H 1.162 0.336 0.509", "H 1.163 -1.063 1.152", "H -0.681 -1.226 2.955", "H -0.657 -2.452 1.977"], "saddle 7": ["F -1.960 1.241 1.674", "Si -1.536 1.187 0.036", "F -2.936 1.932 -0.352", "F -1.207 1.033 -1.648", "N -0.073 2.103 0.296", "Si 0.799 2.745 -1.093", "Si 0.255 2.713 1.915", "O -1.532 -0.513 0.130", "O -0.597 -2.197 -1.329", "P 0.445 -2.001 -2.442", "O 0.004 -0.717 -3.289", "O 1.830 -1.631 -1.757", "O 0.645 -3.134 -3.378", "O 0.175 -3.587 0.959", "O 1.691 -0.472 0.604", "O -1.254 -1.757 2.355", "H 1.472 1.673 -1.862", "H 1.844 3.660 -0.576", "H -0.080 3.524 -1.996", "H 1.538 3.453 1.852", "H 0.424 1.609 2.888", "H -0.785 3.652 2.398", "H -1.490 -0.944 1.058", "H -1.083 -1.254 -0.617", "H -0.402 -0.007 -2.741", "H 1.763 -1.162 -0.868", "H 1.140 -3.535 1.034", "H -0.036 -3.167 0.093", "H 1.155 0.339 0.528", "H 1.159 -1.066 1.159", "H -0.705 -1.253 2.976", "H -0.664 -2.468 1.990"], "intermediate 6": ["F 1.885 1.260 0.563", "Si 0.200 1.129 0.511", "F 0.067 2.143 1.874", "F 0.115 2.476 -0.540", "N 0.379 -0.426 1.761", "Si 0.921 0.018 3.417", "Si -1.057 -1.512 1.717", "O 2.416 -2.170 0.671", "O 1.653 -1.869 -1.932", "P 0.727 -0.712 -2.095", "O 1.410 0.348 -3.051", "O 0.309 -0.026 -0.802", "O -0.620 -1.165 -2.788", "O -1.527 0.881 0.486", "O -2.615 0.207 -1.846", "O -0.077 2.502 -3.206", "H 2.084 0.919 3.363", "H 1.324 -1.249 4.076", "H -0.214 0.597 4.161", "H -0.621 -2.747 2.422", "H -1.429 -1.878 0.343", "H -2.161 -0.921 2.497", "H 2.208 -3.075 0.944", "H 2.167 -2.126 -0.286", "H 1.157 -1.000 1.362", "H -2.247 0.506 -0.964", "H -0.133 2.582 -2.227", "H -2.009 1.469 1.083", "H -2.757 1.021 -2.353", "H -1.429 -0.631 -2.473", "H 0.852 1.179 -3.197", "H -0.974 2.269 -3.493"], "intermediate 7": ["F -1.268 0.048 2.421", "Si -0.626 -0.641 1.033", "F -2.089 -1.403 0.672", "F -0.060 -1.992 1.878", "N 0.087 -1.480 -0.647", "Si -0.695 -3.043 -1.080", "Si 0.284 -0.362 -2.048", "O -1.197 0.766 0.021", "O 3.271 0.923 1.457", "P 2.364 -0.273 1.391", "O 0.878 0.214 1.198", "O 2.396 -0.926 2.875", "O 2.680 -1.338 0.371", "O -0.263 3.109 0.465", "O 2.420 3.143 0.219", "O -3.702 1.093 -0.648", "H -1.953 -2.753 -1.797", "H 0.237 -3.733 -2.004", "H -0.908 -3.880 0.111", "H -1.038 -0.072 -2.634", "H 1.018 0.848 -1.647", "H 1.089 -1.111 -3.046", "H -2.176 0.846 -0.204", "H -0.813 1.699 0.200", "H 1.077 -1.685 -0.363", "H 1.724 -1.628 2.957", "H -0.617 3.756 -0.164", "H 0.727 3.134 0.347", "H 2.674 3.050 -0.711", "H 2.753 2.314 0.661", "H -4.317 0.893 0.077", "H -3.954 0.482 -1.359"], "saddle 8": ["F 0.127 -0.357 -2.325", "Si 0.638 0.090 -0.776", "F 1.745 1.220 -1.371", "F 1.854 -1.114 -0.842", "N -0.716 1.419 -0.697", "Si -0.148 3.056 -1.048", "Si -2.281 1.097 -1.442", "O -1.541 -3.047 -1.665", "O 0.434 -0.077 3.309", "P 0.494 0.932 2.216", "O 1.425 2.119 2.750", "O 1.138 0.423 0.903", "O -0.884 1.535 1.816", "O -0.526 -1.182 -0.098", "O 0.181 -2.489 2.026", "O 2.713 -2.899 1.006", "H -1.328 3.947 -0.868", "H 0.880 3.472 -0.068", "H 0.326 3.245 -2.436", "H -3.320 1.834 -0.678", "H -2.307 1.606 -2.838", "H -2.633 -0.334 -1.443", "H 0.275 -1.716 2.633", "H -2.173 -2.670 -2.297", "H -0.858 -3.461 -2.218", "H 1.109 -2.733 1.792", "H 3.417 -2.506 1.544", "H -0.900 -1.848 -0.749", "H -0.243 -1.708 0.729", "H -0.942 1.513 0.685", "H 1.543 2.853 2.121", "H 2.499 -2.220 0.330"]}, "notes_on_the_results": {"doubts": ["A side branch leads to intermediate 6, with another of the molecules bound to the centre. By our calculation of a like case, in which that molecule is the etchant, breaking the named bond from there, or one like it, is easier than returning to the path. That rival reaction may well be the main one, and the barrier leaves its branch out.", "Another path's highest level is nearly as low, and its barrier differs by over 10 kJ/mol. Which of the two is taken is uncertain."]}, "run_times": ["search by a learned potential (OrbMol-v2) plus a model of solvation (32 atoms): 868 s on 32 vCPUs (AMD EPYC).", "convergence of saddles, with the descents to their ends, by B3LYP-D4 in C-PCM water, in PySCF, 18 runs (32 atoms): 454 to 1,787 s each on 16 vCPUs (AMD EPYC, Intel Xeon).", "relaxation of the lowest candidates by B3LYP-D4 in C-PCM water, in PySCF, 11 runs (32 atoms): 82 to 1,319 s each on 16 vCPUs (AMD EPYC, Intel Xeon).", "vibrations by B3LYP-D4 in C-PCM water, in PySCF, 17 runs (32 atoms): 952 to 2,698 s each on 32 vCPUs (AMD EPYC, Intel Xeon).", "def2-TZVPD single points in PySCF, in four functionals in SMD water, and in ωB97M-V also in C-PCM and a vacuum, 21 runs (32 atoms): 916 to 2,040 s each on 8 vCPUs (AMD EPYC, Intel Xeon).", "search by a learned potential (OrbMol-v2) plus a model of solvation, 3 runs (13 to 19 atoms): 105 to 856 s each on 16 vCPUs (AMD EPYC).", "relaxation of the lowest candidates by B3LYP-D4 in C-PCM water, in PySCF, 4 runs (3 to 13 atoms): 16 to 225 s each on 4 vCPUs (AMD EPYC).", "vibrations by B3LYP-D4 in C-PCM water, in PySCF, 2 runs (13 to 19 atoms): 154 to 264 s each on 16 vCPUs (AMD EPYC, Intel Xeon).", "relaxation of the lowest candidates by B3LYP-D4 in C-PCM water, in PySCF (19 atoms): 188 s on 8 vCPUs (AMD EPYC).", "search by a learned potential (OrbMol-v2) plus a model of solvation, 3 runs (3 to 10 atoms): 10 to 133 s each on 4 vCPUs (AMD EPYC).", "vibrations by B3LYP-D4 in C-PCM water, in PySCF, 3 runs (3 to 10 atoms): 7 to 86 s each on 4 vCPUs (AMD EPYC).", "def2-TZVPD single points in PySCF, in four functionals in SMD water, and in ωB97M-V also in C-PCM and a vacuum, 5 runs (3 to 19 atoms): 18 to 377 s each on 4 vCPUs (AMD EPYC)."]}